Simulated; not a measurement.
{"formula": "Ca2Zn2Sn", "space_group": "Cmmm", "property": "Mössbauer parameters", "of": {"nucleus": "119Sn"}, "method": {"name": "r²SCAN", "program": "dft", "known_error": "In our tests its isomer shifts missed 27 measured ones by 0.12 mm/s on average, and its splittings were typically a quarter off, and too large for tin(II)."}, "notes": ["The parameters are for atoms at rest. Velocities are for the γ ray of 23.87 keV. The splitting has the sign of eQVzz, for the excited level's tabulated quadrupole moment Q of −132 mb (Stone, IAEA, INDC(NDS)-0833, 2021).", "The isomer shift is against CaSnO₃ or SnO₂, from the density at the nucleus by a straight line that is fitted to the measured shifts of 27 sites. How well it ranks similar crystals hasn't been tested.", "Spin–orbit coupling is left out, which can move the gradients at and beside Sn. In our tests it moved some heavy elements' by next to nothing, and Bi's in Bi₂Se₃ by over half.", "Where the asymmetry is near 1, the signs and Vzz's axis say little."], "structure": {"cell": {"a": 4.569, "b": 13.943, "c": 3.702}, "sites": [["Ca", "4i", 0, 0.1207, 0], ["Zn", "4j", 0, 0.2938, 0.5], ["Sn", "2c", 0.5, 0, 0.5]], "relaxed_in": "r²SCAN", "starting_structure": "a calculated one from the Alexandria database"}, "values": {"sites": {"Sn": {"isomer_shift_mm_per_s": 1.97, "quadrupole_splitting_mm_per_s": 1.65, "Vzz_1e21_V_per_m2": -18.0, "asymmetry": 0.81, "Vzz_axis": "along a"}}}, "ground_state": {"method": "r²SCAN", "program": "dft", "energy_above_hull_meV_per_atom": 65, "magnetic_order": "none"}, "notes_on_the_results": {"notes": ["At Sn, a coarser mesh of k-points changes the quadrupole splitting by 0.08 mm/s.", "By Löwdin's projections, Sn's valence shell holds 1.53 s and 3.47 p electrons, of which the p orbital along the axis of Vzz holds 1.28 electrons, and the two across it 1.10 each on average. These counts move charge from anions to cations, so they compare only between sites with like neighbours, and to about 0.03 electron. In our tests an imbalance of under 0.2 electron followed the gradient poorly. In a few test crystals an s electron was worth about +3.6 mm/s of shift, and a p electron −0.4."]}, "run_times": {"this_property": ["r²SCAN single point with electric field gradients (5 atoms, 3,240 k-points): 14 s on 16 vCPUs (AMD EPYC).", "r²SCAN single point with electric field gradients (5 atoms, 1,728 k-points): 25 s on 4 vCPUs (AMD EPYC).", "r²SCAN single point (5 atoms, 756 k-points): 16 s on 4 vCPUs (AMD EPYC).", "Together these used 6.5 vCPU-minutes."]}}